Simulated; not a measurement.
{"formula": "Sr2LaGaO5", "space_group": "Fmmm", "property": "point defect", "of": {"defect": "Li on Sr's site", "site": ["Sr", "8g", 0.1734, 0, 0]}, "method": {"name": "HSE06 supercell at one k-point, with the atoms held where r²SCAN left them after a search in PBEsol, and corrected for its size", "program": "VASP 6.6.1, with our DFT code for the band gap and the permittivities, and pydefect 0.10.1 for the correction", "known_error": "Only two deep acceptors' levels were checked, which were 0.06 and 0.13 eV deeper than measured; it binds localised holes less deeply than our study in r²SCAN, by up to 2 eV in the widest gaps."}, "notes": ["Charges from +1 to −1 were calculated, in a supercell of 72 atoms whose images lie 9.7 Å apart. There, at one mean-value k-point, away from Γ, VASP relaxed twelve defect structures with PBEsol, and then, with r²SCAN, the best at each charge that the defect held. A relaxation stops, often at its first step in the second functional, once it is predicted to gain under 4 meV more in the first or 8 meV in the second, and that gain is counted. One that runs out of steps may have up to 50 meV left. The size correction (after Kumagai and Oba) uses a static permittivity of 36 to 53 by axis. Of two sites it is on the one that is lowest at a charge of −1, by 0.25 eV in PBEsol. Its other charges were started only there, and on another site its levels may differ.", "This Li has no valence electron left to give once the defect's charge is −1, so at +1 the further holes are on the host's atoms. Only the nearest neighbours are listed, so longer bonds may be left out.", "The remaining notes are on the crystal's structure and ground state.", "The gap in r²SCAN is typically 20 to 30% too narrow, by our tests."], "caution": "Some of these results are doubtful; see the notes after them.", "values": {"host_band_gap_eV": 4.99, "stable_charges": null, "transition_levels": [{"charges": "+1/-1", "above_valence_band_eV": null, "below_conduction_band_eV": null}]}, "structure": {"cell": {"a": 9.583, "b": 9.702, "c": 11.353}, "sites": [["Sr", "8f", 0.25, 0.25, 0.25], ["Sr", "8g", 0.1734, 0, 0], ["La", "8h", 0, 0.3208, 0], ["Ga", "8i", 0, 0, 0.2486], ["O", "8e", 0.25, 0.25, 0], ["O", "16m", 0, 0.1474, 0.1463], ["O", "16n", 0.1429, 0, 0.356]], "relaxed_in": "r²SCAN", "starting_structure": "a calculated one from the Materials Project"}, "ground_state": {"method": "r²SCAN", "program": "our DFT code", "energy_above_hull_meV_per_atom": 4, "magnetic_order": "none"}, "notes_on_the_results": {"notes": ["VASP then ran HSE06 on three of the defect's structures and on the perfect cell, with the atoms held. Those are the states that were stable in r²SCAN or might become so, and the hybrid hasn't tested any other charge. The valence-band top is the perfect cell's highest level, moved by r²SCAN's step from its k-point to the true top, and the gap of 5.0 eV is HSE06's by our DFT code.", "As the Fermi level rises through the gap, the defect's charge seems to go from +1 to −1. (+1/−1) isn't settled: at a charge of 0, the study in r²SCAN, with self-interaction taken out, traps its hole, and the hybrid binds it less than that study does, and by under 0.6 eV if at all, on a structure from that study. Whatever that state's energy, the charges +1 and −1 cross 0.71 eV above the valence-band top and 4.28 eV below the conduction-band bottom, so the acceptor level is at least that deep. The charge of +1 may not be stable at all, since the state at a charge of 0 may lie lower.", "Counting from the valence-band top, the study from r²SCAN's energies, in the same gap, has (+1/0) unsettled at 0.35 eV; (0/−1) at 0.87 eV. That study's energy at a charge of 0 isn't plain r²SCAN's, whose self-interaction tends to spread a carrier. The trapped hole's energy is taken from its orbital, as calculated in the same structure without that carrier.", "At a charge of −1, it has 3 O at 2.00 Å, where Sr had 8 O at 2.40 to 2.75 Å (of which 5 O are now 2.84 to 3.57 Å away), and lies 0.7 Å off the site. At a charge of +1, it has 5 O at 1.95 to 2.86 Å, where Sr had 8 O at 2.40 to 2.75 Å (of which 3 O are now 3.06 to 3.73 Å away), and lies 0.6 Å off the site, and one O atom has moved 1.7 Å off its site, and two O have formed a bond of 1.51 Å.", "At a charge of +1, HSE06 leaves a force of 1.1 eV/Å, net of any in the perfect cell, on an atom, so that state might gain up to some tenths of an eV by relaxing. With self-interaction taken out, the study in r²SCAN traps a hole 0.87 eV from the valence-band top, at a charge of 0. Methods can differ by half an eV or more on such a carrier, even on one structure.", "Much of the conduction-band bottom lies on La, whose 4f levels r²SCAN misplaces, so the defect's levels are less sure than usual.", "These further numbers aren't settled. A state at a charge of 0 isn't counted, since a carrier is bound less than in r²SCAN with its self-interaction taken out. If it is counted, then by HSE06's own states, at +1, 0 and −1, the metastable (0/−1) lies 0.56 eV above the valence-band top.", "HSE06 often makes so wide a gap too narrow, by a few tenths of an eV or, in the widest, by over 2 eV, so levels may lie further from one edge or both than is given, and one just inside the true gap may be missed."]}, "run_times": {"this_property": ["Our DFT code, r²SCAN single point (18 atoms, 32 k-points): 14 s on 4 vCPUs (Intel Xeon).", "Our DFT code, HSE06 single point with band energies (18 atoms, 3×3×3 k-mesh, bands at 2 k-points): 72 s on 16 vCPUs (Intel Xeon).", "Our DFT code, r²SCAN single point with band energies (18 atoms, 75 k-points, bands at 4 k-points): 26 s on 4 vCPUs (Intel Xeon).", "Our DFT code, r²SCAN DFPT Γ-point phonons, permittivity and Born charges with their ground state (18 atoms, 32 k-points, further k-points of its own for the field's response): 35 s on 16 vCPUs (AMD EPYC).", "pydefect, finite-size charge corrections, 28 runs: 2 to 3 s each on 4 vCPUs, summing to 69 s.", "Its runs, timed or not, include those on the perfect crystal, and the semilocal search for the defect's structures."]}}